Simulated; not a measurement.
{"title": "On InF₃(01-12), AlCl₃ hands one Cl to one In atom, and leaves with one of the surface's halogen atoms", "sort": "barrier of a ligand exchange", "process": "A model of a step in thermal atomic layer etching. Materials and reagents are varied systematically, so this pair needn't be a known or workable etch.", "equation": "F* + AlCl₃ → Cl* + AlFCl₂", "notation": "A star marks what is bound to the surface. Each gas is the one written molecule, though some would condense or form dimers, as those of Al and Ga do strongly.", "surface": "InF₃(01-12). The reacting atom is one of the top In atoms, chosen for its low coordination. It starts with 6 F as neighbours, of which no F is terminal. Only paths that hand the ligand to that atom were searched.", "series": [{"series": "On fluorides and fluorinated surfaces, AlCl₃ hands one Cl to a metal atom, and leaves with one of the surface's halogen atoms", "what_changes": "the surface", "here": "InF₃(01-12)"}, {"series": "On InF₃(01-12), a reagent hands one Cl to one In atom, and leaves with one of the surface's halogen atoms", "what_changes": "the reagent", "here": "AlCl₃"}, {"series": "On InF₃(01-12), MCl₃ hands one Cl to one In atom, and leaves with one of the surface's halogen atoms", "what_changes": "the central atom M", "here": "Al"}, {"series": "On InF₃(01-12), a compound of Al hands one Cl to one In atom, and leaves with one of the surface's halogen atoms", "what_changes": "the ligands that stay", "here": "AlCl₃"}, {"series": "On InF₃(01-12), AlL₃ hands one L to one In atom, and leaves with one of the surface's halogen atoms", "what_changes": "the ligand L", "here": "Cl"}], "method": {"slab": "The slab was cut from the crystal, at r²SCAN+rVV10's lattice, as a stoichiometric and nonpolar one whose ending the learned potential PET-MAD chose. Both its sides were relaxed in r²SCAN+rVV10 before its lowest atoms were held. As it relaxed, the face rebuilt itself, so that its top octahedra share edges in pairs, and none has a terminal F. For this record DFT relaxed all but the 24 held atoms of the slab's 96 (In₂₄F₇₂), in a periodic cell of 11.46 by 11.74 Å at 61° (1.17 nm²) that is 27.5 Å high.", "dft": "Plane-wave PAW DFT, with a cutoff of 570 eV (around which the plane waves fade out), the Γ point alone, Gaussian smearing of 0.02 eV and a dipole correction. Each gas is one molecule in a box, at the same cutoff. Structures were converged on r²SCAN+rVV10's own forces, to 0.03 eV/Å unless a doubt says otherwise, by our optimiser, in which a learned potential only chooses the next point. Each energy is then a single point with a search for lower electronic states, magnetic ones included. The values in HSE06-D3(BJ), rev-vdW-DF2, RPBE and ωB97M-V are such single points on r²SCAN+rVV10's structures, and not those methods' own minima or saddles. RPBE has no dispersion term, so can put a state that dispersion binds, as it does a large adsorbed molecule, far too high.", "search": "Paths were searched with the potential PET-MAD (PET-MAD-S 1.6, learned from r²SCAN without spin), with D3(BJ) added. From 48 choices of reacting atoms it relaxed 268 poses with the bonds half made, tried to climb from 45 of them to saddles, and drove the bonds from 20 other starts, and found 39 paths, repeats included. The choices were of these sorts: Al goes to a bridging F of the same In atom; Al goes to a bridging F that isn't bonded to that In atom. 5 of the lowest paths were then tried in DFT. The record gives one that runs downhill from the gas if there is one, and otherwise the lowest, preferring those without side reactions. Each saddle has a negative curvature in DFT, and was followed down on both sides. A lower path, or another reaction altogether, may exist. Any barrier between the gas and the path's start wasn't searched for in DFT. Where a path's products lie above its saddle, it was ranked mostly by their energy in the potential. The potential also searched for deeper bound states, from about 30 starts in which the ligand had already passed.", "zero_point_terms": "They are harmonic, from the vibrations of 6 atoms at and around the reacting bonds, with all the others held. None is given for a value whose free molecule isn't wholly among those atoms.", "warnings": "The optimiser's points go through the program's interface for dynamics, which can warn of a trajectory's energy whenever the search jumps to an unrelated structure. A real change of electronic state at a given structure shows against its single point, and is then listed as a doubt."}, "known_errors": ["This sort missed our check against the temperatures at which chlorosilanes begin to exchange Cl for F on fluoride powders, which tests only an order. Over 14 cases, the path's highest point over the free reagent in r²SCAN+rVV10 put 16 of 22 like pairs (73%) in the measured order, where the mark was 75% and chance gives 50%. No other reagent or sort of surface was tested. Si(CH₃)₄, which doesn't react, lay above SiCl₄ on 5 of the 5 fluorides that have both values, where the mark was 5 of 6. No single step's measured barrier was found.", "A search with twice the effort and another seed led DFT to a highest saddle or a product over 0.1 eV lower in 8 of 28 repeated cases (by up to 1.19 eV), and to another sort of outcome in 3. On bare oxides alone, it found a lower one in 4 of 7. A finer k-mesh changed 14 cases' energies by 0.003 eV on average (0.4% of their mean size), and by at most 0.01.", "Molecules and crystals passed our check of the changes between like cases, against measured or tabulated enthalpies, which include the vibrations that these energies lack. r²SCAN+rVV10's mean errors, with their shares of the enthalpies' mean size, were 0.17 eV (5%) for 19 sublimations of halides, 0.10 eV (9%) for 13 gaseous dimers and adducts, 0.31 eV (33%) for 9 gas reactions that each exchange two to four F for Cl (half of it from InF₃ alone) and 0.33 eV (35%) for 4 reactions that form gaseous acetylacetonates. In the first two groups its values mostly lie above the enthalpies. On r²SCAN+rVV10's structures the four shares were 4, 8, 50 and 52% in HSE06-D3(BJ); 11, 10, 39 and 46% in rev-vdW-DF2; 43, 42, 41 and 53% in RPBE; 4, 5, 35 and 24% in ωB97M-V.", "Energies are electronic ones, extrapolated to no smearing, with no zero-point, thermal or entropy terms and no spin–orbit coupling. They hold for this slab and coverage, and the slab's size wasn't varied for this case."], "doubts": ["Some of these results are doubtful; see the notes after them."], "reacting_bonds": {"site_and_mechanism": "Al goes to a bridging F that isn't bonded to that In atom", "bonds_to_form": ["Cl100–In22", "Al97–F77"], "bonds_to_break": ["Al97–Cl100"], "bonds_free_to_break_or_stay": ["F77–In19", "F77–In24"]}, "outcome": "One saddle was found on the path. This path's largest rise is from the path's start to the products apart. Off this path, a larger rise is the leaving molecule's desorption (with any later settling of the surface), after the exchange, from the most strongly bound state that a separate search found.", "values": [{"quantity": "barrier", "definition": "The energy of the saddle less that of the path's start.", "eV": {"r²SCAN+rVV10": 0.61, "HSE06-D3(BJ)": 0.65, "rev-vdW-DF2": 0.59, "RPBE": 0.63, "ωB97M-V": 0.57}, "agreement": "The slab's 4 methods with dispersion span 0.08 eV, or 13% of r²SCAN+rVV10's value.", "zero_point_term_to_add_eV": {"r²SCAN+rVV10": -0.01}}, {"quantity": "saddle's energy from the gas", "definition": "The energy of the saddle less that of the reactants apart. It's negative where the saddle lies below the gas's level.", "eV": {"r²SCAN+rVV10": -1.91, "HSE06-D3(BJ)": -1.77, "rev-vdW-DF2": -1.63, "RPBE": -0.48, "ωB97M-V": -1.85}, "agreement": "The slab's 4 methods with dispersion agree on the sign, and span 0.28 eV, or 15% of r²SCAN+rVV10's value. RPBE, without dispersion, has the same sign as r²SCAN+rVV10."}, {"quantity": "reverse barrier", "definition": "The energy of the saddle less that of the path's end.", "eV": {"r²SCAN+rVV10": 0.13, "HSE06-D3(BJ)": 0.17, "rev-vdW-DF2": 0.12, "RPBE": 0.18, "ωB97M-V": 0.13}, "agreement": "The slab's 4 methods with dispersion span 0.05 eV, or 38% of r²SCAN+rVV10's value.", "zero_point_term_to_add_eV": {"r²SCAN+rVV10": -0.01}}, {"quantity": "largest rise", "definition": "Each method's own largest rise from one state to a later one, between the reactants and the products, among the path's states that it calculated. In r²SCAN+rVV10 it's from the path's start to the products apart.", "eV": {"r²SCAN+rVV10": 1.98, "HSE06-D3(BJ)": 1.82, "rev-vdW-DF2": 1.63, "RPBE": 0.68, "ωB97M-V": 1.86}, "agreement": "The slab's 4 methods with dispersion span 0.35 eV, or 18% of r²SCAN+rVV10's value."}, {"quantity": "adsorption energy", "definition": "The energy of the path's start less that of the reactants apart. It's negative where the gas binds. That state is a chemically bound adduct, with Al97–F91 formed. Only places near the reacting sites were searched.", "eV": {"r²SCAN+rVV10": -2.53, "HSE06-D3(BJ)": -2.42, "rev-vdW-DF2": -2.22, "RPBE": -1.11, "ωB97M-V": -2.42}, "agreement": "The slab's 4 methods with dispersion agree on the sign, and span 0.31 eV, or 12% of r²SCAN+rVV10's value. RPBE, without dispersion, has the same sign as r²SCAN+rVV10."}, {"quantity": "reaction energy", "definition": "The energy of the products apart less that of the reactants apart. It's negative where the step releases energy. The surface after was relaxed from this path's end, and may not be in its lowest form.", "eV": {"r²SCAN+rVV10": -0.55, "HSE06-D3(BJ)": -0.6, "rev-vdW-DF2": -0.59, "RPBE": -0.43, "ωB97M-V": -0.56}, "agreement": "The slab's 4 methods with dispersion agree on the sign, and span 0.05 eV, or 9% of r²SCAN+rVV10's value. RPBE, without dispersion, has the same sign as r²SCAN+rVV10."}, {"quantity": "reaction energy before anything leaves", "definition": "The energy of the path's end less that of the reactants apart.", "eV": {"r²SCAN+rVV10": -2.04, "HSE06-D3(BJ)": -1.93, "rev-vdW-DF2": -1.75, "RPBE": -0.66, "ωB97M-V": -1.98}, "agreement": "The slab's 4 methods with dispersion agree on the sign, and span 0.29 eV, or 14% of r²SCAN+rVV10's value. RPBE, without dispersion, has the same sign as r²SCAN+rVV10."}, {"quantity": "desorption energy of what leaves", "definition": "The energy of the products apart less that of the path's end. It includes the surface's relaxation afterwards, and no barrier to it was searched for.", "eV": {"r²SCAN+rVV10": 1.49, "HSE06-D3(BJ)": 1.33, "rev-vdW-DF2": 1.15, "RPBE": 0.23, "ωB97M-V": 1.42}, "agreement": "The slab's 4 methods with dispersion agree on the sign, and span 0.34 eV, or 23% of r²SCAN+rVV10's value. RPBE, without dispersion, has the same sign as r²SCAN+rVV10."}, {"quantity": "energy of the deepest bound state that a separate search found", "definition": "From the reactants apart. The potential proposed it, and DFT relaxed it. The way into it wasn't calculated. In it the exchange is done, and the molecule that is to leave is still adsorbed. It has the bonds In17–Cl98 2.50, In22–Cl100 2.53, In23–F77 2.12, In24–Cl100 2.51, F68–Al97 1.90, F77–Al97 1.76, F92–Al97 1.77, Al97–Cl98 2.32 and Al97–Cl99 2.11 Å.", "eV": {"r²SCAN+rVV10": -3.22, "HSE06-D3(BJ)": -3.1, "rev-vdW-DF2": -2.87, "RPBE": -1.68, "ωB97M-V": -3.11}, "agreement": "The slab's 4 methods with dispersion agree on the sign, and span 0.35 eV, or 11% of r²SCAN+rVV10's value. RPBE, without dispersion, has the same sign as r²SCAN+rVV10."}, {"quantity": "rise from that state", "definition": "The energy of the leaving gas and the surface after the step, less that state's. It is the leaving molecule's desorption (with any later settling of the surface), after the exchange, from the most strongly bound state that a separate search found. It matters only if the molecule reaches that state. The other values count from the path's own states.", "eV": {"r²SCAN+rVV10": 2.67, "HSE06-D3(BJ)": 2.5, "rev-vdW-DF2": 2.28, "RPBE": 1.25, "ωB97M-V": 2.55}, "agreement": "The slab's 4 methods with dispersion span 0.39 eV, or 15% of r²SCAN+rVV10's value."}], "notes": ["The bond Al97–F77 is already made at the path's start, so the reagent is chemically bound there, and any barrier to that bond's forming is unknown.", "No rate is given, since the barrier or the vibrations that were calculated don't support one."], "states": {"about": "All of these are r²SCAN+rVV10's, unless a key names another method. An atom's number is its place in the cell, and a bonded neighbour is any atom within about 1.3 times the sum of the covalent radii, which at a saddle can be a mere contact. Energies count from the surface before the step, with any arriving gas far away. An imaginary wavenumber is from DFT's curvature along a direction that the optimiser's model gave, so its size is a lower limit. A slab's gap and edges are those of the whole thin slab at its k-points, surface states and underside included, so they aren't the material's own. Where a molecule has no bound empty level, its LUMO is a state of its box. The dipole is the whole cell's, and is positive where its positive end is on top.", "in_order": [{"state": "the surface before the step", "is": "a minimum", "lengths_Å": {"F77–In19": 2.06, "F77–In24": 2.1}, "bonded_neighbours_Å": {"In19": "F77 2.06, F78 2.08, F80 2.09, F76 2.10, F87 2.11, F90 2.13", "In22": "F41 2.08, F42 2.08, F74 2.09, F86 2.09, F88 2.10, F91 2.13", "In24": "F70 2.06, F61 2.08, F86 2.10, F84 2.10, F77 2.10, F91 2.12", "F77": "In19 2.06, In24 2.10"}, "bader_charges_e": {"In19": 2.23, "In22": 2.23, "In24": 2.23, "F77": -0.74}, "gap_eV": {"r²SCAN+rVV10": 4.74, "HSE06-D3(BJ)": 6.19}, "band_edges_from_the_vacuum_eV": {"r²SCAN+rVV10": {"highest_filled": -9.61, "lowest_empty": -4.86}, "HSE06-D3(BJ)": {"highest_filled": -10.72, "lowest_empty": -4.54}}, "dipole_e_Å": -0.01}, {"state": "the arriving gas", "is": "a molecule of AlCl₃", "lengths_Å": {"Al97–Cl100": 2.07}, "bonded_neighbours_Å": {"Al97": "Cl99 2.07, Cl100 2.07, Cl98 2.07", "Cl100": "Al97 2.07"}, "bader_charges_e": {"Al97": 2.44, "Cl100": -0.81}, "homo_lumo_gap_eV": {"r²SCAN+rVV10": 6.51, "HSE06-D3(BJ)": 7.14}}, {"state": "the path's start", "is": "a minimum", "energy_eV": -2.53, "lengths_Å": {"Cl100–In22": 2.5, "Al97–F77": 1.88, "Al97–Cl100": 2.27, "F77–In19": 2.57, "F77–In24": 2.2}, "bonded_neighbours_Å": {"In19": "F80 2.10, F87 2.11, F78 2.11, F76 2.14, F90 2.20, F77 2.57, Cl98 2.50", "In22": "F42 2.07, F41 2.07, F88 2.09, F86 2.09, F74 2.10, Cl100 2.50", "In24": "F61 2.03, F70 2.03, F84 2.04, F86 2.05, F91 2.11, F77 2.20", "F77": "Al97 1.88, In24 2.20, In19 2.57", "Al97": "F91 1.77, F77 1.88, Cl99 2.12, Cl100 2.27, Cl98 2.29", "Cl100": "Al97 2.27, In22 2.50"}, "bader_charges_e": {"In19": 2.15, "In22": 2.16, "In24": 2.23, "F77": -0.85, "Al97": 2.54, "Cl100": -0.7, "sum over the atoms from the gas": 0.37}, "gap_eV": {"r²SCAN+rVV10": 2.38, "HSE06-D3(BJ)": 3.35}, "dipole_e_Å": -0.58, "other_bonds_since_the_reactants": "In19–Cl98 and F91–Al97 formed, and In22–F91 parted"}, {"state": "the saddle", "is": "a saddle", "energy_eV": -1.91, "lengths_Å": {"Cl100–In22": 2.36, "Al97–F77": 1.77, "Al97–Cl100": 3.02, "F77–In19": 2.23, "F77–In24": 2.68}, "angles_deg": {"Al97–Cl100–In22": 117, "Cl100–Al97–F77": 76, "In19–F77–Al97": 120, "In24–F77–Al97": 92}, "imaginary_wavenumber_per_cm": 66, "bonded_neighbours_Å": {"In19": "F78 2.08, F80 2.08, F76 2.09, F87 2.10, F90 2.11, F77 2.23", "In22": "F42 2.07, F41 2.09, F88 2.12, F74 2.14, F86 2.17, Cl100 2.36", "In24": "F86 2.00, F70 2.02, F84 2.03, F61 2.03, F91 2.15", "F77": "Al97 1.77, In19 2.23", "Al97": "F91 1.73, F77 1.77, Cl99 2.07, Cl98 2.20", "Cl100": "In22 2.36"}, "bader_charges_e": {"In19": 2.21, "In22": 2.13, "In24": 2.22, "F77": -0.86, "Al97": 2.54, "Cl100": -0.61}, "gap_eV": {"r²SCAN+rVV10": 2.8, "HSE06-D3(BJ)": 3.75}, "dipole_e_Å": -0.39, "other_bonds_since_the_reactants": "F91–Al97 formed, and In22–F91 parted"}, {"state": "the path's end", "is": "a minimum", "energy_eV": -2.04, "lengths_Å": {"Cl100–In22": 2.35, "Al97–F77": 1.71, "Al97–Cl100": 3.82, "F77–In19": 2.14, "F77–In24": 4.36}, "bonded_neighbours_Å": {"In19": "F87 2.06, F80 2.06, F78 2.08, F76 2.10, F90 2.11, F77 2.14", "In22": "F42 2.09, F41 2.11, F88 2.11, F74 2.12, F86 2.21, Cl100 2.35", "In24": "F86 2.01, F84 2.02, F61 2.02, F70 2.03, F91 2.12", "F77": "Al97 1.71, In19 2.14", "Al97": "F77 1.71, F91 1.73, Cl99 2.06, Cl98 2.17", "Cl100": "In22 2.35"}, "bader_charges_e": {"In19": 2.22, "In22": 2.11, "In24": 2.22, "F77": -0.84, "Al97": 2.55, "Cl100": -0.59}, "gap_eV": {"r²SCAN+rVV10": 2.7, "HSE06-D3(BJ)": 3.67}, "dipole_e_Å": -0.47, "other_bonds_since_the_reactants": "In21–Cl98 and F91–Al97 formed, and In22–F91 parted"}, {"state": "the surface after the step", "is": "a minimum", "lengths_Å": {"Cl100–In22": 2.56}, "bonded_neighbours_Å": {"In19": "F91 2.06, F78 2.08, F80 2.09, F76 2.11, F87 2.11, F90 2.12", "In22": "F41 2.07, F42 2.08, F86 2.08, F74 2.10, F88 2.10, Cl100 2.56", "In24": "F70 2.05, F61 2.08, F86 2.09, F84 2.10, F91 2.11, Cl100 2.53", "Cl100": "In24 2.53, In22 2.56"}, "bader_charges_e": {"In19": 2.23, "In22": 2.16, "In24": 2.16, "Cl100": -0.57}, "gap_eV": {"r²SCAN+rVV10": 3.76, "HSE06-D3(BJ)": 4.8}, "band_edges_from_the_vacuum_eV": {"r²SCAN+rVV10": {"highest_filled": -8.6, "lowest_empty": -4.84}, "HSE06-D3(BJ)": {"highest_filled": -9.32, "lowest_empty": -4.51}}, "dipole_e_Å": -0.01, "other_bonds_since_the_reactants": "In19–F91 and In24–Cl100 formed, and In22–F91 parted"}, {"state": "the leaving gas", "is": "a molecule of AlCl₂F", "lengths_Å": {"Al97–F77": 1.63}, "bonded_neighbours_Å": {"F77": "Al97 1.63", "Al97": "F77 1.63, Cl99 2.06, Cl98 2.06"}, "bader_charges_e": {"F77": -0.87, "Al97": 2.5}, "homo_lumo_gap_eV": {"r²SCAN+rVV10": 6.72, "HSE06-D3(BJ)": 7.36}}]}, "structures": {"about": "Positions in Å of the reacting groups and the atoms that hold them, with the vacuum along +z. The minima and saddles are r²SCAN+rVV10's. The slab is periodic in its plane, so two bonded atoms may be printed a cell apart.", "the path's start": "In19 7.11 4.90 15.17; In21 10.52 2.74 14.89; In22 7.49 10.18 14.96; In24 10.48 7.72 14.76; F41 5.81 11.28 15.46; F42 7.26 10.93 13.05; F61 10.12 6.91 12.93; F70 11.42 6.01 15.33; F74 8.84 11.66 15.60; F76 9.12 4.27 14.82; F77 8.57 6.98 15.55; F78 7.17 5.75 13.24; F80 6.50 3.28 13.97; F84 12.31 8.62 14.58; F86 9.29 9.33 14.31; F87 5.65 6.36 15.58; F88 6.13 8.72 14.36; F90 5.63 3.69 16.25; F91 10.28 8.04 16.84; Al97 8.75 7.33 17.39; Cl98 7.87 5.23 17.53; Cl99 9.14 7.43 19.47; Cl100 7.35 9.11 17.22", "the saddle": "In19 7.12 4.87 14.90; In21 10.48 2.87 14.96; In22 7.45 10.23 15.10; In24 10.51 7.69 14.84; F41 5.73 11.36 15.44; F42 7.31 10.83 13.12; F61 10.05 6.96 13.00; F70 11.37 5.89 15.17; F74 8.87 11.76 15.56; F76 9.05 4.28 14.36; F77 8.25 6.58 15.76; F78 7.12 5.87 13.08; F80 6.38 3.30 13.74; F84 12.32 8.60 14.79; F86 9.27 9.23 14.49; F87 5.61 6.20 15.51; F88 6.13 8.70 14.47; F90 5.98 3.63 16.17; F91 10.25 7.46 16.96; Al97 8.87 6.51 17.41; Cl98 9.19 4.34 17.30; Cl99 8.06 6.77 19.30; Cl100 7.62 9.25 17.24", "the path's end": "In19 6.96 4.79 14.99; In21 10.54 2.95 15.07; In22 7.42 10.17 15.08; In24 10.65 7.64 14.76; F41 5.70 11.35 15.32; F42 7.39 10.86 13.11; F61 10.13 6.86 12.96; F70 11.65 5.97 15.33; F74 8.87 11.64 15.56; F76 9.03 4.49 14.80; F77 7.62 5.38 16.94; F78 7.12 5.77 13.15; F80 6.48 3.14 13.84; F84 12.40 8.63 14.77; F86 9.29 9.10 14.54; F87 5.66 6.33 15.47; F88 6.16 8.72 14.21; F90 5.67 3.61 16.18; F91 9.65 6.99 16.51; Al97 9.12 5.79 17.64; Cl98 10.23 3.92 17.54; Cl99 9.08 6.52 19.57; Cl100 7.24 9.08 17.15", "the deeper bound state": "In17 -4.29 -5.35 15.15; In19 1.60 -5.35 14.78; In22 2.06 0.07 14.92; In23 -1.02 -2.52 14.78; In24 4.38 -2.51 14.85; F41 0.29 0.89 15.63; F42 1.40 0.69 13.05; F61 4.34 -3.40 12.99; F68 -2.99 -3.23 15.41; F70 5.72 -3.88 15.60; F74 3.07 1.77 15.57; F76 3.39 -6.33 14.52; F77 -1.35 -2.21 16.86; F78 1.50 -4.32 12.96; F80 0.55 -6.74 13.63; F84 6.15 -1.50 14.33; F86 3.45 -0.97 13.77; F87 -0.03 -4.20 15.36; F88 0.80 -1.60 14.63; F90 0.51 -6.59 16.12; F91 2.83 -3.83 15.43; F92 -3.88 -1.25 16.63; Al97 -3.01 -2.68 17.22; Cl98 -3.49 -4.93 17.48; Cl99 -3.18 -2.27 19.29; Cl100 3.40 -1.12 16.70"}, "notes_on_the_results": {"doubts": ["DFT also converged a saddle 0.33 eV lower, on a proposed path that it didn't follow. That may belong to only a part of the step or lead to a poorer product, or the barrier may be that much lower."]}, "run_times": ["search for a molecule's low forms with the learned potential OrbMol-v2, 2 runs (4 atoms): 10 to 14 s each on 8 vCPUs (AMD EPYC).", "search for the step's paths with the learned potential PET-MAD and D3(BJ) (100 atoms): 5,108 s on 16 vCPUs (AMD EPYC).", "r²SCAN+rVV10 relaxation, with the learned potential PET-MAD choosing the steps, 12 runs (96 to 100 atoms): 25 to 178 s each on 16 vCPUs (AMD EPYC, Intel Xeon).", "r²SCAN+rVV10 single point, with a search for lower electronic states, 15 runs (96 to 100 atoms): 42 to 182 s each on 16 vCPUs (AMD EPYC, Intel Xeon, Intel Xeon 6975P-C).", "r²SCAN+rVV10 relaxation of a molecule in the DFT code, with the learned potential PET-MAD choosing the steps, 3 runs (4 atoms): 24 to 58 s each on 8 vCPUs (Intel Xeon).", "r²SCAN+rVV10 single point of a molecule in the DFT code, with a search for lower electronic states, 5 runs (4 atoms): 20 to 70 s each on 8 vCPUs (AMD EPYC, Intel Xeon).", "r²SCAN+rVV10 search for saddles and their ends in the DFT code, with the learned potential PET-MAD choosing the steps (100 atoms): 603 s on 16 vCPUs (AMD EPYC).", "rev-vdW-DF2 single point of a molecule in the DFT code, with a search for lower electronic states, 4 runs (4 atoms): 22 to 49 s each on 8 vCPUs (AMD EPYC, Intel Xeon).", "RPBE single point of a molecule in the DFT code, with a search for lower electronic states, 4 runs (4 atoms): 10 to 30 s each on 8 vCPUs (AMD EPYC, Intel Xeon).", "HSE06-D3(BJ) single point of a molecule in the DFT code, with a search for lower electronic states, 4 runs (4 atoms): 23 to 67 s each on 8 vCPUs (AMD EPYC, Intel Xeon).", "ωB97M-V single point of a molecule in the DFT code, with a search for lower electronic states, 4 runs (4 atoms): 54 to 131 s each on 8 vCPUs (AMD EPYC, Intel Xeon).", "rev-vdW-DF2 single point, with a search for lower electronic states, 4 runs (96 to 100 atoms): 25 to 46 s each on 16 vCPUs (AMD EPYC).", "RPBE single point, with a search for lower electronic states, 4 runs (96 to 100 atoms): 19 to 24 s each on 16 vCPUs (AMD EPYC).", "HSE06-D3(BJ) single point, with a search for lower electronic states, 3 runs (96 atoms): 14 to 15 s each on one H200.", "ωB97M-V single point, with a search for lower electronic states, 2 runs (96 atoms): 20 to 21 s each on one H200.", "rev-vdW-DF2 single points on 4 structures in the DFT code, with a search for lower electronic states (100 atoms): 263 s on 16 vCPUs (Intel Xeon).", "RPBE single points on 4 structures in the DFT code, with a search for lower electronic states (100 atoms): 90 s on 16 vCPUs (AMD EPYC).", "HSE06-D3(BJ) single points on 4 structures in the DFT code, with a search for lower electronic states (100 atoms): 47 s on one H100.", "ωB97M-V single points on 4 structures in the DFT code, with a search for lower electronic states (100 atoms): 99 s on one H100.", "r²SCAN+rVV10 force constants by finite differences in the DFT code, 5 runs (96 to 100 atoms): 135 to 420 s each on 16 vCPUs (AMD EPYC, Intel Xeon).", "r²SCAN+rVV10 force constants by finite differences in the DFT code, 2 runs (4 atoms): 119 to 132 s each on 8 vCPUs (Intel Xeon).", "search for bound states with the learned potential PET-MAD and D3(BJ) (100 atoms): 161 s on 16 vCPUs (Intel Xeon).", "HSE06-D3(BJ) single point, with a search for lower electronic states (100 atoms): 22 s on one H100.", "ωB97M-V single point, with a search for lower electronic states, 2 runs (96 to 100 atoms): 24 to 35 s each on one H100.", "search for low forms with the learned potential PET-MAD and D3(BJ) (96 atoms): 831 s on 16 vCPUs (AMD EPYC).", "r²SCAN+rVV10 relaxation of a molecule in the DFT code, with the learned potential OrbMol-v2 choosing the steps, 2 runs (4 atoms): 14 to 15 s each on 16 vCPUs (AMD EPYC)."]}